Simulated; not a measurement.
{"step": "Ir(EtCp)(chd)* + O* → Ir(cyclo[CH2CHCHCHCHCH])(EtCp)* + OH*", "abbreviations": {"EtCp": "ethylcyclopentadienyl, C7H9", "chd": "1,3-cyclohexadiene, C6H8"}, "face": "Ir(100)", "about": "Part of a network of reactions for the thermal atomic layer deposition of Ir on itself. The slab was cut from the crystal at rev-vdW-DF2's lattice (a = 3.859 Å), and is 7.7 Å thick, with its lowest 60% of atoms held. In rev-vdW-DF2 its surface energy is 22% above that of the lowest face that was tried, (111). In rev-vdW-DF2's tests of this slab with Cl, CO and an adatom, a finer k-mesh than the energies' moved an energy of adsorption by up to 0.009 eV (0.5%), a wider cell (where the site was the same) by 0.02 eV (0.9%), and more held layers by 0.06 eV (3.3%), where the percentages are of those energies' mean size. This face is as it was cut. A real clean Ir(100) takes on a denser, nearly hexagonal top layer, which many adsorbates undo, and which wasn't calculated.", "method": "Plane-wave PAW DFT in our DFT code. rev-vdW-DF2 made the structures and vibrations, from starts that learned potentials proposed, and r²SCAN+rVV10, optB88-vdW and RPBE are single points on those structures. optB88-vdW is close kin to rev-vdW-DF2, so their agreement shows little, and RPBE has no dispersion, so it binds large fragments too weakly. A star marks what is adsorbed. Each fragment is alone in its cell on a clean face, where a film that grows is crowded and rough. Energies are electronic, with no zero-point energy unless they say so. The slab is Ir125, with its lowest 75 atoms held, in a cell of 1.86 nm² by 30 Å, with a dipole correction. Its k-mesh is 2×2 shifted for structures and 3×3 shifted for energies, which are extrapolated from a Gaussian smearing of 0.2 eV. Each energy had a search for lower electronic states. rev-vdW-DF2's also tested for a magnet, and the other methods have spin only where it found one. Wavenumbers are with the slab held still, so by the reduced mass the stretch of a bond to one of its atoms is too low, by up to about half where that atom is much the lighter. Reactants and products are each at their lowest found, and apart, from runs that aren't among those timed here. For a metal complex that any cycle doses, a whole silane, H2, O2, O3 and N2O, that is only among the forms in which it lands from the gas. Atoms count as bonded within 1.22 times the sum of their covalent radii plus 0.1 Å, and hollows of different stacking aren't told apart.", "search": "The learned potential PET-MAD began 18 scans and 40 guesses with the bonds half made, and refined the lowest, which it also tried at 24 other places. Another learned potential climbed from 32 copies of the lowest tops. DFT tried 4 of the lowest paths, and a lower one may exist. Moves between sites and conformers are taken to be faster than the step. One calculator jumped between all these structures, which is the likely cause of any warning on its trajectory's energy.", "known_errors": ["Against 15 barriers of small molecules on Ru, Rh, Ir and NiAl, derived from measurements (three are those of functionals that match molecular beams, one of them RPBE), the mean absolute error was 0.41 eV (46% of the mean size) in rev-vdW-DF2, 0.50 (55%) in r²SCAN+rVV10, 0.35 (39%) in optB88-vdW and 0.16 (18%) in RPBE. On average rev-vdW-DF2 put the 7 from the gas 0.56 eV (77%) too low, the 5 splittings on the surface 0.29 eV (31%) too low and the 3 recombinations 0.28 eV (22%) too high. In rev-vdW-DF2, 29 differences between them of over 0.2 eV (0.87 on average) were 58% off, and 86% had the right sign. So rev-vdW-DF2 missed our pass mark (0.2 eV and 25%, with differences under 50% off and 85% right in sign). RPBE met it. Trends between faces are barely tested. No measured case had a halogen, a precursor or a large ligand, or was on Mo or a silicide.", "In all 26 whole reactions that were checked against tabulated enthalpies (of metal halides, carbonyls and RuO₄), all four methods put the way from the gaseous precursor to the film too far uphill, by a mean 1.6 to 1.9 eV a molecule (47% to 57% of the mean size). Their spread doesn't show this error, and how it's shared among the steps is unknown.", "A random 162 steps were searched again on PET-MAD alone, about three times as hard and from another seed. In rev-vdW-DF2 its top was over 0.1 eV lower (about 14% of a typical barrier) in 24, and that much higher in 11. Only 10 of the lower ones were converged saddles that lead to the products, and those were at most 0.5 eV lower.", "As a test of the program alone, VASP made r²SCAN+rVV10 single points on the same structures for 1099 steps of smaller fragments without spin. Its barriers differed from our DFT code's by a mean 0.004 eV (0.6% of their mean size), and by at most 0.03."], "outcome": "The top is a saddle that was converged on DFT's forces, with a negative curvature along its mode. DFT relaxations from its two sides gave the structures before and after it. Those could stop at 0.05 eV/Å, so either may be a shelf and no true minimum.", "top_above_the_reactants_eV": {"r²SCAN+rVV10": 1.32, "optB88-vdW": 1.27, "RPBE": 1.55}, "reaction_energy_eV": {"rev-vdW-DF2": -3.98, "r²SCAN+rVV10": -4.46, "optB88-vdW": -3.75, "RPBE": -2.49, "range": "1.97 eV, 54% of their mean size (0.71 eV without RPBE)", "signs": "agree"}, "rates": {"about": "By transition-state theory, at kT/h over the highest in free energy of the top and the two sides, with no tunnelling, diffusion or count of equivalent paths. Where two fragments meet, a constant is per site, and is to be multiplied by both coverages. The adsorbate's atoms vibrate harmonically on a rigid slab, with imaginary modes and those under 50 cm⁻¹ raised to that, which understates the entropy of what is loosely bound.", "°C": [200, 300, 400], "forward": {"rev-vdW-DF2_zero_point_change_to_the_top_eV": -0.18, "rev-vdW-DF2_prefactor_over_the_top_at_300_°C_per_s": "1.2e+12", "log10_rate_constant_per_s": {"rev-vdW-DF2": [0.3, 2.4, 3.9], "r²SCAN+rVV10": [-0.1, 2.0, 3.6], "optB88-vdW": [0.4, 2.5, 4.0], "RPBE": [-2.6, 0.0, 1.8], "range": [3.0, 2.5, 2.2], "range_without_RPBE": [0.5, 0.5, 0.4]}}, "backward": {"rev-vdW-DF2_zero_point_change_to_the_top_eV": -0.11, "rev-vdW-DF2_prefactor_over_the_top_at_300_°C_per_s": "1.1e+14", "log10_rate_constant_per_s": {"rev-vdW-DF2": [-40.9, -31.3, -24.5], "r²SCAN+rVV10": [-46.4, -35.8, -28.4], "optB88-vdW": [-38.2, -29.1, -22.6], "RPBE": [-27.9, -20.5, -15.3], "range": [18.5, 15.3, 13.1], "range_without_RPBE": [8.2, 6.7, 5.8]}}}, "in_rev-vdW-DF2": {"apart": {"Ir(EtCp)(chd)*": "C to 1 Ir (×2)", "O*": "O to 2 Ir", "Ir(cyclo[CH2CHCHCHCHCH])(EtCp)*": "Ir to 4 Ir; C to 1 Ir (×7)", "OH*": "O to 2 Ir"}, "along_the_path": {"before": {"eV_against_the_top_on_the_structures_mesh": -1.18, "parting_C24–H26_Å": 1.1, "forming_H26–O32_Å": 4.01, "bonded": "C to 1 Ir (×2); O to 2 Ir"}, "top": {"eV_against_the_top_on_the_structures_mesh": 0.0, "parting_C24–H26_Å": 1.45, "forming_H26–O32_Å": 1.15, "bonded": "C to 1 Ir; O to 2 Ir"}, "after": {"eV_against_the_top_on_the_structures_mesh": -1.21, "parting_C24–H26_Å": 5.08, "forming_H26–O32_Å": 0.98, "bonded": "O to 2 Ir"}}, "at_the_top": {"bonds_to_the_slab_Å": {"C16–Ir(s)": [2.26], "O32–Ir(s)": [2.03, 2.04]}, "own_bonds_Å": {"C2–C6": 1.52, "Ir1–C9": 2.25, "C6–C9": 1.5, "Ir1–C10": 2.23, "C9–C10": 1.43, "Ir1–C12": 2.24, "C10–C12": 1.44, "Ir1–C14": 2.17, "C12–C14": 1.42, "Ir1–C16": 2.3, "C9–C16": 1.47, "C14–C16": 1.48, "Ir1–C18": 2.13, "Ir1–C20": 2.14, "C18–C20": 1.44, "Ir1–C22": 2.32, "C20–C22": 1.44, "C22–C24": 1.43, "C24–C27": 1.51, "Ir1–C30": 2.18, "C18–C30": 1.44, "C27–C30": 1.53, "H26–O32": 1.15}, "bader_charge_e": -0.17, "bader_charges_e": {"Ir1": 0.52, "C2": 0.02, "C6": 0.06, "C9": -0.07, "C10": -0.08, "C12": -0.06, "C14": -0.12, "C16": -0.22, "C18": -0.09, "C20": -0.09, "C22": -0.08, "C24": -0.12, "C27": 0.06, "C30": -0.09, "O32": -0.93}, "work_function_eV": {"clean": 5.81, "with_it": 4.34}, "d_band_centre_of_the_bonded_atoms_when_clean_eV": -2.03, "largest_move_of_a_slab_atom_Å": 0.13, "wavenumbers_cm-1": "1177i 28 33 49 62 85 96 104 130 141 146 159 204 235 238 259 279 317 350 369 382 387 403 425 448 535 554 560 568 581 620 621 654 747 778 804 810 845 850 853 864 877 891 895 921 937 960 963 972 986 1003 1022 1028 1047 1048 1056 1101 1113 1146 1154 1175 1182 1226 1251 1271 1282 1295 1299 1338 1353 1363 1376 1390 1397 1403 1409 1412 1418 1433 1458 2642 2754 2817 2865 2931 2954 2958 2982 3034 3053 3055 3056 3087 3102 3130 3149", "structure_Å": "Ir1 0.00 0.00 4.35; C2 3.02 -1.84 3.25; H3 3.92 -2.46 3.15; H4 3.14 -1.14 4.09; H5 2.95 -1.23 2.32; C6 1.78 -2.71 3.42; H7 1.84 -3.29 4.35; H8 1.75 -3.46 2.59; C9 0.47 -1.99 3.39; C10 -0.57 -2.16 4.36; H11 -0.50 -2.81 5.23; C12 -1.72 -1.39 3.98; H13 -2.67 -1.35 4.50; C14 -1.38 -0.67 2.81; H15 -2.01 0.05 2.29; C16 -0.05 -1.10 2.33; H17 0.67 -0.31 1.99; C18 0.55 0.96 6.17; H19 0.36 0.48 7.13; C20 -0.47 1.74 5.51; H21 -1.47 1.86 5.93; C22 -0.13 2.31 4.23; H23 -0.96 2.75 3.66; C24 1.20 2.58 3.79; H25 1.37 3.55 3.29; H26 1.31 1.96 2.48; C27 2.31 1.96 4.60; H28 3.12 1.60 3.94; H29 2.78 2.70 5.28; C30 1.74 0.78 5.39; H31 2.47 0.08 5.79; O32 1.40 1.38 1.50; Ir(s) 0.02 -1.33 0.09; Ir(s) -0.04 1.52 0.07; Ir(s) 2.86 1.48 0.09"}}, "notes": ["Ir(EtCp)(chd)* is taken as it lands from the gas, with no full bond from its Ir to the slab. A form with one may be much lower, and may be the one in which it lands on another face.", "Whatever has over nine atoms other than H is in a wider cell than the rest. Each energy is taken against its own cell's clean slab."], "doubts": ["Some of these results are doubtful; see the notes after them."], "notes_on_the_results": {"doubts": ["Ir(cyclo[CH2CHCHCHCHCH])(EtCp)* has a ring that lies on the slab, and holds its Ir by only one carbon, so it's well on the way to splitting."]}, "run_times": ["a search for a fragment's poses with the learned potential PET-MAD (156 atoms): 2,145 s on 16 vCPUs (AMD EPYC).", "a search for a step's saddles with the learned potential PET-MAD (157 atoms): 3,462 s on 16 vCPUs (AMD EPYC).", "rev-vdW-DF2 search for a saddle and its ends in our DFT code, with the learned potential PET-MAD choosing the steps, 2 runs (157 atoms): 4,248 to 12,526 s each on 16 vCPUs (Intel Xeon).", "rev-vdW-DF2 relaxation of a slab in our DFT code (125 atoms): 186 s on 16 vCPUs (Intel Xeon).", "a run of our DFT code that needed more memory, 2 runs (125 to 157 atoms): 231 to 389 s each on 16 vCPUs (AMD EPYC, Intel Xeon).", "rev-vdW-DF2 single point on a slab in our DFT code, with a search for lower electronic states, 2 runs (125 to 157 atoms): 550 to 959 s each on 32 vCPUs (AMD EPYC).", "r²SCAN+rVV10 single point on a slab in our DFT code, with a search for lower electronic states, 2 runs (125 to 157 atoms): 586 to 1,051 s each on 16 vCPUs (AMD EPYC, Intel Xeon).", "optB88-vdW single point on a slab in our DFT code, with a search for lower electronic states, 2 runs (125 to 157 atoms): 213 to 325 s each on 16 vCPUs (AMD EPYC, Intel Xeon).", "RPBE single point on a slab in our DFT code, with a search for lower electronic states, 2 runs (125 to 157 atoms): 152 to 216 s each on 16 vCPUs (AMD EPYC).", "rev-vdW-DF2 single point on a slab in our DFT code, with a search for lower electronic states (125 atoms): 294 s on 16 vCPUs (Intel Xeon).", "searches for saddles and their ends with a learned potential, and not DFT (157 atoms): 30 s on one shared H100.", "rev-vdW-DF2 force constants of an adsorbate by finite differences in our DFT code, 6 runs (157 atoms): 1,669 to 3,815 s each on 16 vCPUs (AMD EPYC, Intel Xeon)."]}